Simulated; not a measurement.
{"material": "Al₀.₂₅Ga₀.₇₅N/Al₀.₄₃₇₅Ga₀.₅₆₂₅N on GaN(0001)", "family": "junctions of wurtzite nitrides and oxides", "design": {"substrate": "GaN", "face": "0001", "first": "Al0.25Ga0.75N", "second": "Al0.4375Ga0.5625N"}, "junction": "Al₀.₂₅Ga₀.₇₅N/Al₀.₄₃₇₅Ga₀.₅₆₂₅N on GaN(0001)", "substrate": "GaN", "face": "0001", "method": "VASP. Each layer is strained to the substrate's lattice and relaxed in r²SCAN+rVV10. Its band edges are HSE06's, plus the shift that spin–orbit coupling gives the valence edge in r²SCAN. A superlattice of the two, relaxed in r²SCAN, lines them up. An alloy's conduction edge is the centre of its lowest unfolded valley.", "check_against_measurements": {"summary": "Against ten measured wurtzite junctions, all with GaN or ZnO as one side, changes in the barrier for holes were worse than predicting none. That comes from ScAlN on GaN, which missed a second-hand value (Jin et al., 2020, as quoted by Lonergan et al., 2026) by 0.79 eV. Our DFT code gives the same barrier within 0.01, and the cause is unchecked. Scandium was left out of these rules after that was seen. The other nine missed by 0.07 on average, where their measured barriers average only 0.11 and none is over 0.25, so they miss the bar too. Of four barriers for electrons, two came out at about half the measured value, and one at over twice it. Larger barriers are unchecked, and the gaps weren't scored.", "properties": {"barrier for electrons": {"bar": "missed, with only four measured junctions against the six needed, which were 0.18 eV off on barriers that average 0.33", "least_change_taken_as_resolved": "0.35 eV"}, "barrier for holes": {"bar": "missed, with an error in a change of 0.25 eV, or 0.09 without one junction with scandium, where predicting no change has 0.17 and the bar is half of that", "least_change_taken_as_resolved": "0.35 eV"}}, "failed": {"barrier for holes, counting one junction with scandium, which was then left out of the family": "an error in a change of 0.25 eV, against a bar of 0.09 and 0.17 for predicting no change"}}, "limits": "The atoms are at rest and the interfaces abrupt. Each layer is taken as coherent and uniform, whether or not it could be grown so. This method's gaps are mostly too small, by up to about 0.3 eV in cubic III–V compounds, 0.5 in cubic II–VI ones and 0.9 in ZnO, so it can close a narrow gap that is really open. On this polar face the layers' polarisation gives them fields. The barriers are the steps at the interfaces, without those. An alloy's small cell can split its top valence bands without any strain, which lifts its valence edge. The small cell also mixes the valleys, so the conduction edge can lie 0.3 eV above the cell's lowest level, and is then uncertain by about 0.1. The line-up is the mean over two cuts of the alloy's cell, of which the first is shown.", "definition": "A barrier is the step in energy that a carrier meets in passing from the first layer into the second, as the mean of the superlattice's two interfaces. For electrons it is the second layer's conduction edge less the first's, and for holes the first layer's valence edge less the second's.", "barriers_eV": {"HSE06": {"electrons": 0.236, "holes": 0.083}, "HSE06 with spin–orbit coupling": {"electrons": 0.236, "holes": 0.084}}, "alignment_as_calculated": "of type I, with both carriers in the first layer, though its smaller barrier is near enough to zero for the method's error to change the type", "fields_along_0001_in_the_superlattices_layers_MV_per_cm": [-1.3, 0.7], "first_layer": {"material": "Al0.25Ga0.75N", "cell": "one special quasirandom structure of 32 atoms", "unstrained_a_by_Vegards_law_A": 3.162, "mean_strain_in_plane_percent": 0.63, "strain_along_growth_axis_percent": -0.18, "mean_tensile_stress_in_plane_GPa": 3.1, "mean_bond_lengths_A": {"Al–N": 1.901, "Ga–N": 1.952}, "band_gap_eV": {"HSE06": 3.684, "HSE06 with spin–orbit coupling": 3.683}, "HSE06_valleys_above_conduction_edge_eV": {"Γ": [0.0], "U": [1.89, 1.89, 1.88], "K": [2.65], "M": [2.69, 2.66, 2.66]}, "r2SCAN_splitting_of_top_two_valence_bands_by_strain_and_the_cells_low_symmetry_eV": 0.035, "structure_before_relaxing": {"cell_A": [[6.364, 0.0, 0.0], [-3.182, 5.511, 0.0], [0.0, 0.0, 10.217]], "symbols": ["Al", "N", "Ga", "N", "Ga", "N", "Ga", "N", "Ga", "N", "Al", "N", "Ga", "N", "Ga", "N", "Ga", "N", "Ga", "N", "Al", "N", "Ga", "N", "Ga", "N", "Ga", "N", "Al", "N", "Ga", "N"], "positions_A": [[0.0, 1.837, 1.277], [0.0, 1.837, 3.193], [1.591, 0.919, 3.831], [1.591, 0.919, 0.639], [0.0, 1.837, 6.386], [0.0, 1.837, 8.302], [1.591, 0.919, 8.94], [1.591, 0.919, 5.747], [-1.591, 4.593, 1.277], [-1.591, 4.593, 3.193], [0.0, 3.674, 3.831], [0.0, 3.674, 0.639], [-1.591, 4.593, 6.386], [-1.591, 4.593, 8.302], [0.0, 3.674, 8.94], [0.0, 3.674, 5.747], [3.182, 1.837, 1.277], [3.182, 1.837, 3.193], [4.773, 0.919, 3.831], [4.773, 0.919, 0.639], [3.182, 1.837, 6.386], [3.182, 1.837, 8.302], [4.773, 0.919, 8.94], [4.773, 0.919, 5.747], [1.591, 4.593, 1.277], [1.591, 4.593, 3.193], [3.182, 3.674, 3.831], [3.182, 3.674, 0.639], [1.591, 4.593, 6.386], [1.591, 4.593, 8.302], [3.182, 3.674, 8.94], [3.182, 3.674, 5.747]]}, "structure_after_relaxing": {"cell_A": [[6.364, 0.0, 0.0], [-3.182, 5.511, 0.0], [0.0, 0.0, 10.238]], "symbols": ["Al", "N", "Ga", "N", "Ga", "N", "Ga", "N", "Ga", "N", "Al", "N", "Ga", "N", "Ga", "N", "Ga", "N", "Ga", "N", "Al", "N", "Ga", "N", "Ga", "N", "Ga", "N", "Al", "N", "Ga", "N"], "positions_A": [[-0.002, 1.839, 1.278], [-0.004, 1.877, 3.183], [1.586, 0.923, 3.83], [1.555, 0.938, 0.673], [0.0, 1.843, 6.38], [-0.0, 1.839, 8.323], [1.593, 0.923, 8.95], [1.625, 0.94, 5.781], [-1.59, 4.59, 1.278], [-1.56, 4.571, 3.239], [0.001, 3.669, 3.828], [0.002, 3.634, 0.667], [-1.582, 4.59, 6.378], [-1.586, 4.593, 8.329], [0.007, 3.675, 8.951], [0.037, 3.692, 5.725], [3.183, 1.837, 1.269], [3.184, 1.839, 3.212], [4.776, 0.92, 3.839], [4.809, 0.936, 0.664], [3.184, 1.836, 6.385], [3.182, 1.833, 8.281], [4.771, 0.915, 8.94], [4.74, 0.9, 5.8], [1.589, 4.593, 1.28], [1.558, 4.574, 3.233], [3.179, 3.674, 3.85], [3.179, 3.676, 0.641], [1.586, 4.591, 6.372], [1.585, 4.593, 8.271], [3.175, 3.673, 8.927], [3.148, 3.654, 5.81]]}}, "second_layer": {"material": "Al0.4375Ga0.5625N", "cell": "one special quasirandom structure of 32 atoms", "unstrained_a_by_Vegards_law_A": 3.147, "mean_strain_in_plane_percent": 1.11, "strain_along_growth_axis_percent": -0.41, "mean_tensile_stress_in_plane_GPa": 5.3, "mean_bond_lengths_A": {"Al–N": 1.905, "Ga–N": 1.956}, "band_gap_eV": {"HSE06": 4.002, "HSE06 with spin–orbit coupling": 4.003}, "HSE06_valleys_above_conduction_edge_eV": {"Γ": [0.0], "U": [1.68, 1.68, 1.68], "M": [2.38, 2.34, 2.36], "K": [2.34]}, "r2SCAN_splitting_of_top_two_valence_bands_by_strain_and_the_cells_low_symmetry_eV": 0.102, "structure_before_relaxing": {"cell_A": [[6.364, 0.0, 0.0], [-3.182, 5.511, 0.0], [0.0, 0.0, 10.111]], "symbols": ["Al", "N", "Al", "N", "Ga", "N", "Ga", "N", "Al", "N", "Al", "N", "Ga", "N", "Ga", "N", "Ga", "N", "Ga", "N", "Al", "N", "Ga", "N", "Ga", "N", "Al", "N", "Ga", "N", "Al", "N"], "positions_A": [[0.0, 1.837, 1.264], [0.0, 1.837, 3.16], [1.591, 0.919, 3.792], [1.591, 0.919, 0.632], [0.0, 1.837, 6.319], [0.0, 1.837, 8.215], [1.591, 0.919, 8.847], [1.591, 0.919, 5.687], [-1.591, 4.593, 1.264], [-1.591, 4.593, 3.16], [0.0, 3.674, 3.792], [0.0, 3.674, 0.632], [-1.591, 4.593, 6.319], [-1.591, 4.593, 8.215], [0.0, 3.674, 8.847], [0.0, 3.674, 5.687], [3.182, 1.837, 1.264], [3.182, 1.837, 3.16], [4.773, 0.919, 3.792], [4.773, 0.919, 0.632], [3.182, 1.837, 6.319], [3.182, 1.837, 8.215], [4.773, 0.919, 8.847], [4.773, 0.919, 5.687], [1.591, 4.593, 1.264], [1.591, 4.593, 3.16], [3.182, 3.674, 3.792], [3.182, 3.674, 0.632], [1.591, 4.593, 6.319], [1.591, 4.593, 8.215], [3.182, 3.674, 8.847], [3.182, 3.674, 5.687]]}, "structure_after_relaxing": {"cell_A": [[6.364, 0.0, 0.0], [-3.182, 5.511, 0.0], [0.0, 0.0, 10.137]], "symbols": ["Al", "N", "Al", "N", "Ga", "N", "Ga", "N", "Al", "N", "Al", "N", "Ga", "N", "Ga", "N", "Ga", "N", "Ga", "N", "Al", "N", "Ga", "N", "Ga", "N", "Al", "N", "Ga", "N", "Al", "N"], "positions_A": [[0.004, 1.837, 1.272], [0.036, 1.854, 3.171], [1.59, 0.916, 3.771], [1.558, 0.897, 0.693], [0.008, 1.84, 6.3], [0.004, 1.841, 8.246], [1.594, 0.918, 8.867], [1.627, 0.935, 5.672], [-1.596, 4.592, 1.271], [-1.597, 4.593, 3.182], [-0.005, 3.673, 3.758], [-0.037, 3.655, 0.704], [-1.592, 4.592, 6.301], [-1.624, 4.574, 8.258], [-0.006, 3.675, 8.879], [-0.002, 3.676, 5.651], [3.18, 1.845, 1.264], [3.147, 1.861, 3.213], [4.774, 0.922, 3.787], [4.807, 0.941, 0.676], [3.174, 1.842, 6.308], [3.175, 1.878, 8.216], [4.767, 0.924, 8.853], [4.738, 0.937, 5.739], [1.601, 4.588, 1.263], [1.597, 4.553, 3.218], [3.188, 3.675, 3.786], [3.222, 3.694, 0.616], [1.592, 4.583, 6.311], [1.621, 4.569, 8.273], [3.185, 3.67, 8.855], [3.184, 3.634, 5.678]]}}, "superlattice_before_relaxing": {"cell_A": [[6.364, 0.0, 0.0], [-3.182, 5.511, 0.0], [0.0, 0.0, 30.562]], "symbols": ["Al", "N", "Ga", "N", "Ga", "N", "Ga", "N", "Ga", "N", "Al", "N", "Ga", "N", "Ga", "N", "Ga", "N", "Ga", "N", "Al", "N", "Ga", "N", "Ga", "N", "Ga", "N", "Al", "N", "Ga", "N", "Al", "N", "Ga", "N", "Ga", "N", "Al", "N", "Ga", "N", "Ga", "N", "Ga", "N", "Ga", "N", "Al", "N", "Al", "N", "Ga", "N", "Ga", "N", "Al", "N", "Al", "N", "Ga", "N", "Ga", "N", "Ga", "N", "Ga", "N", "Al", "N", "Ga", "N", "Ga", "N", "Al", "N", "Ga", "N", "Al", "N", "Al", "N", "Al", "N", "Al", "N", "Al", "N", "Ga", "N", "Ga", "N", "Ga", "N", "Al", "N"], "positions_A": [[-0.002, 1.839, 1.278], [-0.004, 1.877, 3.183], [1.586, 0.923, 3.83], [1.555, 0.938, 0.673], [0.0, 1.843, 6.38], [-0.0, 1.839, 8.323], [1.593, 0.923, 8.95], [1.625, 0.94, 5.781], [-1.59, 4.59, 1.278], [-1.56, 4.571, 3.239], [0.001, 3.669, 3.828], [0.002, 3.634, 0.667], [-1.582, 4.59, 6.378], [-1.586, 4.593, 8.329], [0.007, 3.675, 8.951], [0.037, 3.692, 5.725], [3.183, 1.837, 1.269], [3.184, 1.839, 3.212], [4.776, 0.92, 3.839], [4.809, 0.936, 0.664], [3.184, 1.836, 6.385], [3.182, 1.833, 8.281], [4.771, 0.915, 8.94], [4.74, 0.9, 5.8], [1.589, 4.593, 1.28], [1.558, 4.574, 3.233], [3.179, 3.674, 3.85], [3.179, 3.676, 0.641], [1.586, 4.591, 6.372], [1.585, 4.593, 8.271], [3.175, 3.673, 8.927], [3.148, 3.654, 5.81], [-0.002, 1.839, 11.515], [-0.004, 1.877, 13.421], [1.586, 0.923, 14.068], [1.555, 0.938, 10.91], [-1.59, 4.59, 11.516], [-1.56, 4.571, 13.477], [0.001, 3.669, 14.066], [0.002, 3.634, 10.905], [3.183, 1.837, 11.507], [3.184, 1.839, 13.45], [4.776, 0.92, 14.077], [4.809, 0.936, 10.902], [1.589, 4.593, 11.518], [1.558, 4.574, 13.471], [3.179, 3.674, 14.088], [3.179, 3.676, 10.879], [0.004, 1.837, 16.629], [0.036, 1.854, 18.528], [1.59, 0.916, 19.128], [1.558, 0.897, 16.05], [0.008, 1.84, 21.657], [0.004, 1.841, 23.603], [1.594, 0.918, 24.223], [1.627, 0.935, 21.029], [-1.596, 4.592, 16.628], [-1.597, 4.593, 18.539], [-0.005, 3.673, 19.114], [-0.037, 3.655, 16.061], [-1.592, 4.592, 21.658], [-1.624, 4.574, 23.615], [-0.006, 3.675, 24.236], [-0.002, 3.676, 21.007], [3.18, 1.845, 16.621], [3.147, 1.861, 18.569], [4.774, 0.922, 19.143], [4.807, 0.941, 16.033], [3.174, 1.842, 21.664], [3.175, 1.878, 23.573], [4.767, 0.924, 24.21], [4.738, 0.937, 21.096], [1.601, 4.588, 16.62], [1.597, 4.553, 18.575], [3.188, 3.675, 19.142], [3.222, 3.694, 15.972], [1.592, 4.583, 21.668], [1.621, 4.569, 23.63], [3.185, 3.67, 24.211], [3.184, 3.634, 21.035], [0.004, 1.837, 26.766], [0.036, 1.854, 28.664], [1.59, 0.916, 29.264], [1.558, 0.897, 26.186], [-1.596, 4.592, 26.765], [-1.597, 4.593, 28.675], [-0.005, 3.673, 29.251], [-0.037, 3.655, 26.197], [3.18, 1.845, 26.758], [3.147, 1.861, 28.706], [4.774, 0.922, 29.28], [4.807, 0.941, 26.169], [1.601, 4.588, 26.756], [1.597, 4.553, 28.711], [3.188, 3.675, 29.279], [3.222, 3.694, 26.109]]}, "superlattice_after_relaxing": {"cell_A": [[6.364, 0.0, 0.0], [-3.182, 5.511, 0.0], [0.0, 0.0, 30.562]], "symbols": ["Al", "N", "Ga", "N", "Ga", "N", "Ga", "N", "Ga", "N", "Al", "N", "Ga", "N", "Ga", "N", "Ga", "N", "Ga", "N", "Al", "N", "Ga", "N", "Ga", "N", "Ga", "N", "Al", "N", "Ga", "N", "Al", "N", "Ga", "N", "Ga", "N", "Al", "N", "Ga", "N", "Ga", "N", "Ga", "N", "Ga", "N", "Al", "N", "Al", "N", "Ga", "N", "Ga", "N", "Al", "N", "Al", "N", "Ga", "N", "Ga", "N", "Ga", "N", "Ga", "N", "Al", "N", "Ga", "N", "Ga", "N", "Al", "N", "Ga", "N", "Al", "N", "Al", "N", "Al", "N", "Al", "N", "Al", "N", "Ga", "N", "Ga", "N", "Ga", "N", "Al", "N"], "positions_A": [[0.005, 1.843, 1.266], [0.002, 1.88, 3.173], [1.587, 0.923, 3.818], [1.549, 0.935, 0.628], [-0.0, 1.843, 6.366], [0.0, 1.839, 8.315], [1.594, 0.923, 8.942], [1.626, 0.94, 5.772], [-1.587, 4.591, 1.261], [-1.557, 4.571, 3.226], [0.003, 3.67, 3.817], [-0.004, 3.63, 0.617], [-1.582, 4.59, 6.366], [-1.585, 4.593, 8.322], [0.008, 3.675, 8.942], [0.037, 3.692, 5.716], [3.175, 1.839, 1.252], [3.181, 1.84, 3.199], [4.777, 0.92, 3.818], [4.812, 0.938, 0.687], [3.186, 1.836, 6.373], [3.184, 1.833, 8.274], [4.772, 0.915, 8.935], [4.74, 0.9, 5.786], [1.586, 4.583, 1.261], [1.557, 4.57, 3.219], [3.179, 3.674, 3.836], [3.185, 3.679, 0.615], [1.587, 4.592, 6.361], [1.587, 4.594, 8.263], [3.176, 3.672, 8.92], [3.149, 3.654, 5.8], [0.001, 1.84, 11.51], [0.001, 1.881, 13.416], [1.579, 0.918, 14.076], [1.556, 0.939, 10.906], [-1.587, 4.591, 11.508], [-1.553, 4.573, 13.468], [-0.006, 3.666, 14.076], [0.004, 3.634, 10.899], [3.182, 1.835, 11.51], [3.18, 1.836, 13.463], [4.783, 0.923, 14.074], [4.809, 0.935, 10.904], [1.587, 4.591, 11.521], [1.553, 4.572, 13.485], [3.187, 3.679, 14.08], [3.178, 3.675, 10.88], [0.003, 1.844, 16.624], [0.036, 1.859, 18.525], [1.59, 0.916, 19.131], [1.55, 0.896, 16.042], [0.008, 1.84, 21.667], [0.003, 1.841, 23.614], [1.595, 0.918, 24.237], [1.626, 0.936, 21.033], [-1.586, 4.59, 16.624], [-1.589, 4.593, 18.537], [-0.005, 3.674, 19.128], [-0.041, 3.649, 15.989], [-1.594, 4.593, 21.665], [-1.627, 4.575, 23.624], [-0.007, 3.677, 24.245], [-0.003, 3.676, 21.018], [3.177, 1.836, 16.624], [3.147, 1.857, 18.572], [4.775, 0.922, 19.148], [4.81, 0.939, 16.032], [3.173, 1.844, 21.67], [3.175, 1.88, 23.581], [4.766, 0.925, 24.225], [4.738, 0.938, 21.101], [1.583, 4.586, 16.618], [1.59, 4.553, 18.575], [3.188, 3.675, 19.136], [3.218, 3.696, 16.029], [1.593, 4.583, 21.677], [1.622, 4.57, 23.641], [3.185, 3.67, 24.227], [3.184, 3.635, 21.033], [0.005, 1.84, 26.778], [0.038, 1.858, 28.671], [1.582, 0.915, 29.287], [1.559, 0.897, 26.201], [-1.594, 4.592, 26.782], [-1.592, 4.593, 28.693], [-0.006, 3.668, 29.281], [-0.038, 3.656, 26.206], [3.179, 1.844, 26.783], [3.147, 1.858, 28.737], [4.785, 0.923, 29.3], [4.806, 0.941, 26.186], [1.597, 4.588, 26.775], [1.593, 4.552, 28.73], [3.189, 3.68, 29.293], [3.222, 3.693, 26.127]]}, "run_times": ["r²SCAN+rVV10 relaxation of a strained layer in VASP, 2 runs (32 atoms): 1,260 to 1,285 s each on 16 vCPUs (AMD EPYC, Intel Xeon).", "r²SCAN and HSE06 levels of a strained layer in VASP, 2 runs (32 atoms): 2,213 to 2,444 s each on 16 vCPUs (AMD EPYC).", "r²SCAN levels of a strained layer, without and with spin–orbit coupling, in VASP, 2 runs (32 atoms): 656 to 875 s each on 16 vCPUs (Intel Xeon).", "r²SCAN relaxation of the superlattice in VASP, 2 runs (96 atoms): 837 to 1,354 s each on 60 vCPUs (AMD EPYC)."]}